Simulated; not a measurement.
{"formula": "Ho5Mg24", "space_group": "I-43m", "property": "surface energy and work function", "of": {"face": "(1 0 0)", "terminations": ["Ho, with 2 Mg at 0.37 Å beneath it as cut", "2 Mg, with 4 Mg at 0.64 Å beneath it as cut"]}, "method": {"name": "r²SCAN on a slab", "program": "our DFT code", "known_error": "In our r²SCAN tests, work functions were 0.2 eV too low on average and up to 0.7 (37 faces of 16 crystals), and five elements' mean surface energies within 21% of measurement; compounds' are untested."}, "notes": ["The surface stress is rough: in our test on one face of a metal, it went from 0.8 to 1.9 N/m with the mesh and the thickness.", "The cut breaks 25.5 Mg–Mg (2.86 to 3.40 Å), 14.3 Ho–Mg (3.45 to 3.64 Å) and 1.6 Ho–Ho (3.62 Å) bonds per nm², for the two new faces together.", "The slab's two sides differ, so its energy and stress are their means, and any pair of numbers is in the order of the terminations.", "The slab is bare and stoichiometric. A learned potential (PET-OMat) chose its cut and starting positions, from which r²SCAN relaxed it, with its middle held. A reconstruction may have been missed, and no other thickness was tried.", "The remaining notes are on the crystal's structure and ground state.", "Ho is calculated as trivalent, with its 4f electrons held in the core, so their moment and levels are left out. Its PAW file is pslibrary's, regenerated with an added f projector that was set by agreement with VASP."], "values": {"mean_surface_energy_J_per_m2": 0.9, "work_function_eV": [3.26, 3.38], "mean_tensile_surface_stress_averaged_over_directions_N_per_m": 0.4, "outer_atoms_move_out_from_slab_middle_A": [{"Ho": -0.21}, {"Mg": -0.11}]}, "structure": {"cell": {"a": 11.207}, "sites": [["Ho", "2a", 0, 0, 0], ["Ho", "8c", 0.1867, 0.1867, 0.1867], ["Mg", "24g", 0.0901, 0.0901, 0.7188], ["Mg", "24g", 0.1436, 0.1436, 0.4674]], "relaxed_in": "r²SCAN", "starting_structure": "a calculated one from the Materials Project", "slab": {"atoms": 58, "thickness_A": 11.2, "surface_cell": {"a": 11.21, "b": 11.21, "gamma": 90.0}}}, "ground_state": {"method": "r²SCAN", "program": "our DFT code", "energy_above_hull_meV_per_atom": 4, "magnetic_order_without_4f_moments": "none"}, "notes_on_the_results": {"notes": ["Another cut of this face gives 0.92 J/m², as the mean of its two sides.", "Another cut of this face gives 0.99 J/m²."]}, "run_times": {"this_property": ["The learned potential PET-OMat, first guess at the structure, which DFT may not use (29 atoms): 28 s on 4 vCPUs (AMD EPYC).", "The learned potential PET-OMat, screening and relaxations of candidate slabs, 4 runs: from 56 s (at most 112 atoms, 1 face) to 2.1 min (at most 112 atoms, 4 faces) on 16 vCPUs, summing to 6.0 min.", "Our DFT code, r²SCAN relaxation in a fixed cell, 6 runs (cell with vacuum): from 45 s (58 atoms, 16 k-points, 4 steps) to 9.2 min (87 atoms, 12 k-points, 5 steps) on 16 vCPUs, summing to 16 min.", "Our DFT code, r²SCAN single point, 9 runs: from 37 s (58 atoms, 25 k-points, cell with vacuum) to 7.0 min (87 atoms, 24 k-points, cell with vacuum) on 16 vCPUs, summing to 29 min.", "Together these used 14 vCPU-hours.", "These runs were for 6 cuts of its faces together."]}}